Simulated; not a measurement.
{"formula": "Ca2YbRuO6", "space_group": "P2_1/c", "property": "orbital make-up of the electronic states", "method": {"name": "r²SCAN, with Löwdin's projections of the states", "program": "our DFT code", "known_error": "In our tests on 61 crystals, our DFT code and VASP agreed within 0.05 eV on a centre and 1 point on a share nine times in ten, but another choice of orbitals often changes a share by 10 to 60% of itself, and typically moves a centre by 0.1 eV, or by 0.3 for an early metal's d and 0.7 for a metal's p."}, "notes": ["Our DFT code projects the states on free atoms' orbitals, made orthogonal by Löwdin's method, and our own script averages over energy, so counts and shares are approximate.", "A shell's centre is the mean energy of the middle 80% of its filled states, over all its element's atoms, and its marks are the means around their 10% and 90% points. Its count includes its share of the bonds, so a formally empty shell has one too.", "What a shell has below the lowest energy that is counted, as in the 2s bands of N, O and F, is left out, so its count can be short.", "Energies are from the valence-band top, and states are counted down to −12 eV. A shell may have gaps between its marks, so its centre is a mean and needn't be a level. Weight in a distant band can pull a mark far out, and the centre too.", "The shares of the highest filled and the lowest empty state are means over any states that are degenerate with them. Those within 0.3 eV can differ, since a flatter band nearby can outweigh that state.", "The rest of the states lies in shells that aren't named, such as most elements' outer s, or in no orbital, as between the atoms. Most metals' empty p shells aren't projected on, so their neighbours' counts and shares take in part of that weight.", "The empty d shell of Ca is projected on for the shares, and not for the counts.", "The d shells of Ca and Yb are wide enough to take in part of the neighbours' states, so their weight in the filled states can be too high.", "These states are calculated without spin–orbit coupling, which would split Yb 4f.", "The remaining notes are on the crystal's structure and ground state.", "r²SCAN binds trivalent Yb too weakly, by about 0.6 eV for each Yb atom beyond its usual error, and divalent YbCl₂ by 0.4, in our tests against measurement. It also puts Yb's filled 4f levels too high, which narrows the gap of a compound of divalent Yb or closes it.", "Beside the open 4f shell of trivalent Ce, Eu or Yb, the gap in r²SCAN usually opens at the 4f levels, and was 4 to 8 times too narrow in our tests on five oxides.", "With spin–orbit coupling a gap in r²SCAN is usually too narrow, so it needn't be nearer the real one than the gap without.", "The magnetic orders were compared without spin–orbit coupling, which is strong on Ru, and can change which is lowest.", "r²SCAN can choose the wrong magnetic order, or give one to a crystal that really has none."], "values": {"filled_shells": {"Yb 5d": {"electrons_per_atom": 1.3, "centre_eV": -3.34, "lower_mark_eV": -5.6, "upper_mark_eV": -1.5}, "Yb 4f": {"electrons_per_atom": 13.1, "centre_eV": -1.49, "lower_mark_eV": -2.6, "upper_mark_eV": -0.5}, "Ru 4d": {"electrons_per_atom": 5.5, "centre_eV": -4.32, "lower_mark_eV": -5.8, "upper_mark_eV": -0.5}, "O 2p": {"electrons_per_atom": 5.0, "centre_eV": -2.78, "lower_mark_eV": -5.2, "upper_mark_eV": -1.0}}, "shares_within_0.3_eV_of_the_valence_band_top_percent": {"O 2p": 39, "Yb 4f": 37, "Ru 4d": 20, "Ca 3d": 1, "Yb 5d": 1, "the rest": 2}, "shares_within_0.3_eV_of_the_conduction_band_bottom_percent": {"Yb 4f": 88, "O 2p": 9, "Ru 4d": 2, "the rest": 1}, "shares_of_the_highest_filled_state_percent": {"O 2p": 46, "Yb 4f": 26, "Ru 4d": 24, "Ca 3d": 1, "the rest": 2}, "shares_of_the_lowest_empty_state_percent": {"Yb 4f": 92, "O 2p": 6, "Ru 4d": 1, "the rest": 1}}, "structure": {"cell": {"a": 5.507, "b": 5.728, "c": 9.623, "beta": 124.75}, "sites": [["Ca", "4e", 0.264, 0.0568, 0.7486], ["Yb", "2a", 0, 0, 0], ["Ru", "2d", 0.5, 0, 0.5], ["O", "4e", 0.1602, 0.0397, 0.2658], ["O", "4e", 0.2653, 0.6872, 0.052], ["O", "4e", 0.3762, 0.2165, 0.0582]], "relaxed_in": "r²SCAN", "starting_structure": "a calculated one from the Open Quantum Materials Database"}, "ground_state": {"method": "r²SCAN", "program": "our DFT code", "energy_above_hull_meV_per_atom": 0, "magnetic_order": "antiferromagnetic"}, "run_times": {"this_property": ["Our DFT code, r²SCAN single point with density of states, 2 runs (20 atoms, 120 k-points, 700-point k-mesh for the density of states, spin-polarised): 4.5 to 4.9 min each on 16 vCPUs (AMD EPYC).", "Of these, the runs added for the analysis of the shells (methods run: r²SCAN) used 73 vCPU-minutes.", "Of these, the runs added for the analysis of the band edges (methods run: r²SCAN) used 78 vCPU-minutes.", "A calculation may also rest on runs that weren't added for it."]}}